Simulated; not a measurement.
{"formula": "Cs2AgVS4", "space_group": "Fddd", "property": "relaxed structure and formation energy", "method": {"name": "r²SCAN+rVV10", "program": "dft", "known_error": "On compounds with a large volume per atom in our tests, it missed measured formation enthalpies by 0.06 eV per atom and volumes by 1.7% on average. Its competing phases and elements may have used any of our builds. Put on one zero, their energies agreed within 0.13 meV per atom in nine of ten, but about one magnetic run in fifty ended in another state."}, "notes": ["A learned potential took the relaxation's first steps, and DFT finished it. No distortion of lower symmetry was looked for, except any that an order of spins or orbitals brings, so the crystal may be unstable against one.", "The hull is built from a list of measured and predicted phases of these elements, in the same method. Most of those were relaxed by a learned potential and then loosely by DFT, which in a few left the potential's cell as it was.", "In our tests the cohesive energies of 22 transition metals missed by 0.4 eV per atom on average, and a compound carries its elements' errors in proportion.", "The formation energy is relative to bcc Cs, fcc Ag, bcc V and orthorhombic S₈.", "Our list of phases has no other structure of this formula, so none was compared.", "r²SCAN+rVV10 puts Cu's and Ag's filled d levels too high, so such a compound's gap is typically 0.6 to 1.1 eV too narrow, and can close."], "structure": {"origin_choice": 2, "cell": {"a": 5.812, "b": 13.916, "c": 23.981}, "sites": [["Cs", "16g", 0.125, 0.125, 0.4448], ["Ag", "8a", 0.125, 0.125, 0.125], ["V", "8b", 0.125, 0.125, 0.625], ["S", "32h", 0.0799, 0.2823, 0.9283]], "relaxed_in": "r²SCAN+rVV10", "before_relaxation": {"source": "a measured one from the Crystallography Open Database", "space_group": "Fddd", "origin_choice": 2, "cell": {"a": 5.846, "b": 13.943, "c": 24.241}, "sites": [["Cs", "16g", 0.125, 0.125, 0.446], ["Ag", "8a", 0.125, 0.125, 0.125], ["V", "8b", 0.125, 0.125, 0.625], ["S", "32h", 0.0788, 0.2821, 0.9278]]}}, "values": {"formation_energy_eV_per_atom": -1.164, "energy_above_hull_meV_per_atom": 0, "cohesive_energy_eV_per_atom": 3.91, "band_gap_eV": 1.61, "gap_is_direct": false, "least_direct_gap_eV": 1.79, "density_g_per_cm3": 3.79, "volume_Å3_per_atom": 30.31, "magnetic_order": "none", "dimensions_of_bonding": 3, "is_polar": false, "nearest_neighbours_Å": {"V–S": 2.17, "Ag–S": 2.5, "Cs–S": 3.46}, "neighbours": {"Cs": "8 S at 3.46 to 3.87 Å", "Ag": "4 S at 2.50 Å and 2 V at 2.91 Å [AgS₄ tetrahedron, angles 93 to 118°]", "V": "4 S at 2.17 Å and 2 Ag at 2.91 Å [VS₄ tetrahedron, angles 107 to 113°]", "S": "1 V at 2.17 Å, 1 Ag at 2.50 Å (V–S–Ag 77°) and 4 Cs at 3.46 to 3.87 Å"}, "lowest_mixture_of_other_formulas": [{"formula": "Cs3VS4", "space_group": "Pnma", "share_of_atoms": 0.667, "formation_energy_eV_per_atom": -1.453, "structure_is_from": "the Materials Project"}, {"formula": "Ag3VS4", "space_group": "Pmn2_1", "share_of_atoms": 0.333, "formation_energy_eV_per_atom": -0.471, "structure_is_from": "our own calculations"}], "energy_above_that_mixture_meV_per_atom": -38}, "measured": ["Measured at an unlisted temperature: a = 5.846 Å, b = 13.943 Å and c = 24.241 Å (Tillinski et al., Zeitschrift für anorganische und allgemeine Chemie, 1998; COD 1509287). The relaxed volume is 1.8% smaller. In the measured cell, the relaxed fractional coordinates put every atom within 0.03 Å of its measured place.", "Measured: volume 30.87 Å³/atom (diffraction)."], "notes_on_the_results": {"notes": ["Through its 4 S, Ag shares edges with 2 V. Through its 4 S, V shares edges with 2 Ag. That count leaves out Cs.", "No moments survive from a start with parallel spins.", "The band gap is indirect, from a point near k = (0.52, 0, 0.05) to Γ. The least direct gap lies at a point near k = (0.51, 0, 0.05). Here k is in the reciprocal axes of the conventional cell."]}, "run_times": {"relaxation_and_ground_state": ["r²SCAN+rVV10 single point (16 atoms, 20 k-points, spin-polarised): 25 s on 4 vCPUs (AMD EPYC).", "r²SCAN+rVV10 single point (16 atoms, 80 k-points): 5 s on 16 vCPUs (AMD EPYC).", "r²SCAN+rVV10 relaxation (16 atoms, 20 k-points, 6 steps): 7 s on 16 vCPUs (AMD EPYC).", "r²SCAN+rVV10 single point with band energies, 3 runs (16 atoms, 20 k-points): from 8 s (bands at 29 k-points) to 12 s (bands at 55 k-points) on 16 vCPUs, summing to 31 s.", "Together these used 13 vCPU-minutes."]}}